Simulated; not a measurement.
{"series": "A vacancy of O (4-fold in the interior), in a stack of monoclinic HfO₂(010) between TiN(001) electrodes with 3.7 more O per nm², by its depth", "what_changes": "its depth", "about": "These values are gathered from the members' own records, and the series may have further members that aren't given here. A pair of members is compared in the methods that have both. The methods disagree on it if two put it in opposite orders, each by more than any stated margin, and it's otherwise too close to tell if one is within that margin. Signs are counted likewise. A percentage is null where the mean size is within the margin. Agreement between methods doesn't show that they're right.", "quantities": [{"quantity": "the formation energy at the electrode's Fermi level, with atoms from their elements, in eV", "methods_and_checks": ["Plane-wave PAW DFT, with waves that fade out about a cutoff of 510 eV and end at 561, a shifted 2×2×1 k-mesh and 0.2 eV of Gaussian smearing, extrapolated to none. The meta-GGA r²SCAN relaxed all the atoms, and so did the screened hybrid HSE06 for a defect that was put over 3.5 Å into the oxide. The other values, with the meta-GGA LAK's and the GGA PBEsol's, are single points on r²SCAN's structures. Each functional's last run had a search for lower electronic states, and a free spin unless a note says otherwise. A hybrid gives the oxide the widest gap of these, and is the least suited to the metal. Against 10 measured barriers for electrons, in stacks with stoichiometric interfaces, HSE06 was 1.34 eV off on average (42% of their size), mostly too low. That failed our check, as it did no better between like cases than predicting no change. Against 8 measured barriers for electrons, in stacks with oxidised interfaces, HSE06 was 0.80 eV off on average (25% of their size), mostly too low. That failed our check, as it did no better between like cases than predicting no change. A defect's shift of the barrier had the measured sign in 9 of 9 cases in HSE06, as a median over sites, though 7 of those medians were under 0.1 eV. No formation energy or size of a shift was checked. The cell is neutral, so any charge on the defect comes from the electrodes, whose Fermi level sets it. Every value is for this cell's 9.4 × 10¹³ defects per cm², with no correction to a lone defect. Inside the oxide that density favours smaller charges, lowers a positive defect's levels and raises a negative one's. No value has vibrations or temperature. "], "members": [{"member": "2.0 Å from the electrode's outer plane at interface 1, where O126 had two Hf and one Ti", "note": "It's only metastable here: a relaxation in which the vacancy hopped or its surroundings rebonded gave a lower formation energy, of about 5.41 eV in r²SCAN. In r²SCAN the bonding also changed over 5 Å from the defect (O258–Hf278), which is particular to this model, and the bands' shifts include that dipole.", "HSE06": 5.99, "LAK": 6.33, "r²SCAN": 6.06, "PBEsol": 5.4}, {"member": "4.3 Å from the electrode's outer plane at interface 1, in the monoclinic HfO₂, where O143 had four Hf", "note": "In HSE06 and r²SCAN the bonding also changed over 5 Å from the defect (Hf129–O292), which is particular to this model, and the bands' shifts include that dipole.", "HSE06": 5.44, "LAK": 5.64, "r²SCAN": 5.37}, {"member": "7.0 Å from the electrode's outer plane at interface 1, in the monoclinic HfO₂, where O169 had four Hf", "note": "Its charge state is +2 in HSE06, LAK and r²SCAN. In HSE06 and r²SCAN the bonding also changed over 5 Å from the defect (8 bonds), which is particular to this model, and the bands' shifts include that dipole. By a continuum model that is good to about a factor of two, with a charge of +2 its periodic copies raise the formation energy by roughly 0.2 eV, against a lone defect's between the same electrodes.", "HSE06": 6.25, "LAK": 6.5, "r²SCAN": 6.22}, {"member": "9.6 Å from the electrode's outer plane at interface 1, in the monoclinic HfO₂, where O194 had four Hf", "note": "Its charge state is 0 in HSE06 and LAK and +1 in r²SCAN. In r²SCAN the bonding also changed over 5 Å from the defect (N21–Hf278, N116–Hf130, Hf130–O149 and O258–Hf278), which is particular to this model, and the bands' shifts include that dipole. In LAK charge +1 is only 0.03 eV higher, and may well be the lower for a lone defect. In r²SCAN charge +2 is only 0.23 eV higher, and may well be the lower for a lone defect. In r²SCAN charge 0 is only 0.09 eV higher.", "HSE06": 6.43, "LAK": 6.66, "r²SCAN": 6.64}, {"member": "9.6 Å from the electrode's outer plane at interface 2, in the monoclinic HfO₂, where O217 had four Hf", "note": "Its charge state is 0 in HSE06 and LAK and +1 in r²SCAN. In r²SCAN the bonding also changed over 5 Å from the defect (N21–Hf278, N116–Hf130, Hf130–O149 and O258–Hf278), which is particular to this model, and the bands' shifts include that dipole. In LAK charge +1 is only 0.06 eV higher, and may well be the lower for a lone defect. In r²SCAN charge 0 is only 0.06 eV higher.", "HSE06": 6.46, "LAK": 6.68, "r²SCAN": 6.69}, {"member": "7.0 Å from the electrode's outer plane at interface 2, in the monoclinic HfO₂, where O241 had four Hf", "note": "Its charge state is 0 in HSE06 and +2 in LAK and r²SCAN. In every relaxation with r²SCAN the vacancy hopped or its surroundings rebonded, so those values are of what it became. The place, bonds and peaks given are the first site's, and it may now lie several Å from there. In r²SCAN O263 has left its site, 4.5 Å from the electrode's outer plane at interface 2, in the monoclinic HfO₂, for a place 2.3 Å away and 6.8 Å from the electrode's outer plane at interface 2, in the monoclinic HfO₂. So the values are of the defect together with that rearrangement. The values in HSE06 are of another structure than r²SCAN's lowest, which doesn't have the same rearrangement. It's only metastable here: a relaxation in which the vacancy hopped or its surroundings rebonded gave a lower formation energy, of about 4.11 eV in HSE06. In r²SCAN the bonding also changed over 5 Å from the defect (7 bonds), which is particular to this model, and the bands' shifts include that dipole. ", "HSE06": 6.39, "LAK": 4.15, "r²SCAN": 4.0}, {"member": "4.3 Å from the electrode's outer plane at interface 2, in the monoclinic HfO₂, where O268 had four Hf", "note": "In HSE06 and r²SCAN the bonding also changed over 5 Å from the defect (Hf277–O282), which is particular to this model, and the bands' shifts include that dipole.", "HSE06": 5.44, "LAK": 5.64, "r²SCAN": 5.37}, {"member": "2.0 Å from the electrode's outer plane at interface 2, where O293 had two Hf and one Ti", "note": "In every relaxation with r²SCAN the vacancy hopped or its surroundings rebonded, so those values are of what it became. The place, bonds and peaks given are the first site's, and it may now lie several Å from there. In r²SCAN O263 has left its site, 4.5 Å from the electrode's outer plane at interface 2, in the monoclinic HfO₂, for a place 2.6 Å away and 1.9 Å from the electrode's outer plane at interface 2. So the values are of the defect together with that rearrangement. In r²SCAN the bonding also changed over 5 Å from the defect (Hf130–O149), which is particular to this model, and the bands' shifts include that dipole.", "HSE06": 4.1, "LAK": 4.15, "r²SCAN": 4.0, "PBEsol": 3.49}], "agreement": {"margin": 0.05, "all methods": {"on_each_member's_sign": {"agree": 8, "disagree": 0}, "on_each_pair's_order": {"agree": 20, "disagree": 4, "too_close_to_tell": 4}}, "LAK against HSE06": {"on_each_member's_sign": {"agree": 8, "disagree": 0}, "on_each_pair's_order": {"agree": 20, "disagree": 4, "too_close_to_tell": 4}, "mean_difference": -0.0938, "mean_absolute_difference_as_percent_of_the_mean_size": 8.0, "mean_absolute_difference_in_changes_between_members_as_percent_of_their_mean_size": 78.0}, "r²SCAN against HSE06": {"on_each_member's_sign": {"agree": 8, "disagree": 0}, "on_each_pair's_order": {"agree": 20, "disagree": 4, "too_close_to_tell": 4}, "mean_difference": -0.269, "mean_absolute_difference_as_percent_of_the_mean_size": 6.8, "mean_absolute_difference_in_changes_between_members_as_percent_of_their_mean_size": 82.8}, "PBEsol against HSE06": {"on_each_member's_sign": {"agree": 2, "disagree": 0}, "on_each_pair's_order": {"agree": 1, "disagree": 0}, "mean_difference": -0.6, "mean_absolute_difference_as_percent_of_the_mean_size": 11.9, "mean_absolute_difference_in_changes_between_members_as_percent_of_their_mean_size": 1.1}}}, {"quantity": "the shift of the electron barrier at the nearer interface, in eV", "methods_and_checks": ["Plane-wave PAW DFT, with waves that fade out about a cutoff of 510 eV and end at 561, a shifted 2×2×1 k-mesh and 0.2 eV of Gaussian smearing, extrapolated to none. The meta-GGA r²SCAN relaxed all the atoms, and so did the screened hybrid HSE06 for a defect that was put over 3.5 Å into the oxide. The other values, with the meta-GGA LAK's and the GGA PBEsol's, are single points on r²SCAN's structures. Each functional's last run had a search for lower electronic states, and a free spin unless a note says otherwise. A hybrid gives the oxide the widest gap of these, and is the least suited to the metal. Against 10 measured barriers for electrons, in stacks with stoichiometric interfaces, HSE06 was 1.34 eV off on average (42% of their size), mostly too low. That failed our check, as it did no better between like cases than predicting no change. Against 8 measured barriers for electrons, in stacks with oxidised interfaces, HSE06 was 0.80 eV off on average (25% of their size), mostly too low. That failed our check, as it did no better between like cases than predicting no change. A defect's shift of the barrier had the measured sign in 9 of 9 cases in HSE06, as a median over sites, though 7 of those medians were under 0.1 eV. No formation energy or size of a shift was checked. The cell is neutral, so any charge on the defect comes from the electrodes, whose Fermi level sets it. Every value is for this cell's 9.4 × 10¹³ defects per cm², with no correction to a lone defect. Inside the oxide that density favours smaller charges, lowers a positive defect's levels and raises a negative one's. No value has vibrations or temperature. "], "members": [{"member": "2.0 Å from the electrode's outer plane at interface 1, where O126 had two Hf and one Ti", "note": "It's only metastable here: a relaxation in which the vacancy hopped or its surroundings rebonded gave a lower formation energy, of about 5.41 eV in r²SCAN. In r²SCAN the bonding also changed over 5 Å from the defect (O258–Hf278), which is particular to this model, and the bands' shifts include that dipole.", "HSE06": -0.33, "LAK": -0.34, "r²SCAN": -0.33, "PBEsol": -0.29}, {"member": "4.3 Å from the electrode's outer plane at interface 1, in the monoclinic HfO₂, where O143 had four Hf", "note": "In HSE06 and r²SCAN the bonding also changed over 5 Å from the defect (Hf129–O292), which is particular to this model, and the bands' shifts include that dipole.", "HSE06": -0.13, "LAK": -0.22, "r²SCAN": -0.21}, {"member": "4.3 Å from the electrode's outer plane at interface 2, in the monoclinic HfO₂, where O268 had four Hf", "note": "In HSE06 and r²SCAN the bonding also changed over 5 Å from the defect (Hf277–O282), which is particular to this model, and the bands' shifts include that dipole.", "HSE06": -0.15, "LAK": -0.22, "r²SCAN": -0.22}], "agreement": {"margin": 0.02, "all methods": {"on_each_member's_sign": {"agree": 3, "disagree": 0}, "on_each_pair's_order": {"agree": 2, "disagree": 0, "too_close_to_tell": 1}}, "LAK against HSE06": {"on_each_member's_sign": {"agree": 3, "disagree": 0}, "on_each_pair's_order": {"agree": 2, "disagree": 0, "too_close_to_tell": 1}, "mean_difference": -0.0567, "mean_absolute_difference_as_percent_of_the_mean_size": 27.9, "mean_absolute_difference_in_changes_between_members_as_percent_of_their_mean_size": 40.0}, "r²SCAN against HSE06": {"on_each_member's_sign": {"agree": 3, "disagree": 0}, "on_each_pair's_order": {"agree": 2, "disagree": 0, "too_close_to_tell": 1}, "mean_difference": -0.05, "mean_absolute_difference_as_percent_of_the_mean_size": 24.6, "mean_absolute_difference_in_changes_between_members_as_percent_of_their_mean_size": 40.0}}}]}